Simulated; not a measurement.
{"material": "amorphous SiO₂/largely crystalline HfO₂ with an oxide layer of 50% In and 50% Nb, at 10.9×10¹⁴ cations/cm²", "family": "thinner and thicker dipole layers between amorphous silica and largely crystalline hafnia", "design": {"dopant": "Nb", "codopant": "In", "share": 50, "cations": 12}, "added_cations_1e14_per_cm2": {"In": 5.44, "Nb": 5.44}, "method": "Learned potentials made this structure. NEP89 quenched the two films, and PET-MAD relaxed them, and then, with every mass set to 25 u, melted the middle of the stack at 5000 K, held it at 3200 K for 4.5 ps, cooled it to 1400 K in 9 ps and then to 100 K, and relaxed it. r²SCAN at 500 eV (PAW, Γ point, dipole correction) then relaxed it for up to 12 steps, towards 0.12 eV/Å. Atoms tagged 0 stayed where the potentials put them, and those tagged 2 moved as one body. The undoped stacks' and crystalline oxides' values were calculated beforehand in the DFT code, with the same PAW files. A threshold shift is the vacuum step of a blank, which is the same stack with a layer of HfO₂, less this stack's. The blank's layer has as many cations as this one. What HSE06 adds to the blank is taken from a blank with eight. No cell was tested for whether bonds still join the silica to the hafnia.", "check_against_measurements": "At this dose the method failed its check. With La, Al and Y, mean shifts from the blank were 0.37 V off, where predicting no shift gives 0.29, though the three came out in the measured order. From the stack with no layer, which wasn't the check's zero, they were 0.20 V off. The measured values were interpolated or scaled from other doses, and the other elements and quantities are unchecked at this one. No measured shift was compared for In. No measured shift was compared for Nb.", "limits": "There is no silicon channel, gate metal or fixed charge, and the layer was put at the interface by hand. The potentials have no explicit long-range electrostatics. PET-MAD's energies favour large dipoles more than r²SCAN's do, so it probably exaggerates differences between layers. The slab's free faces can set its gap. The melt's height is fixed by an assumed volume for each oxide, which the added thickness mostly repeats.", "note": "This is one small glass. Its step scatters from glass to glass by 0.6 to 1.2 V, depending on the layer, so only the mean of many is a prediction. A state's shares are as the DFT code divides it among the atoms, and another division would give other shares.", "zero_of_the_shifts": "The blank only adds HfO₂ to HfO₂, which should shift nothing, yet its vacuum step lies 0.41 ± 0.05 V from that of the stack with no layer, for an unknown cause. So the zero of these shifts is unsure by about that much, and those from the blank were mostly more negative than the measured ones. This layer's mean shift is negative from the blank and positive from the stack with no layer, so the calculation doesn't show which way it moves a threshold.", "threshold_shift_of_all_cells_V": {"mean": -0.185, "standard_error": 0.071, "cells": 127, "mean_from_the_stack_with_no_layer": 0.226}, "r2SCAN": {"vacuum_step_hafnia_less_silica_eV": -0.49, "slab_gap_eV": 2.695, "highest_filled_state_shares": {"O": 0.94, "Si": 0.0, "Hf": 0.06, "Nb": 0.0, "In": 0.0}, "lowest_empty_state_shares": {"O": 0.52, "Si": 0.03, "Hf": 0.0, "Nb": 0.1, "In": 0.35}, "threshold_shift_V": -0.962, "largest_force_left_eV_per_angstrom": 0.112, "dopants": {"In": {"effective_coordination_number": 4.42, "oxygen_bond_angstrom": 2.085, "share_of_its_oxygens_on_Si": 0.19, "share_of_its_oxygens_on_Hf": 0.19}, "Nb": {"effective_coordination_number": 4.33, "oxygen_bond_angstrom": 1.888, "share_of_its_oxygens_on_Si": 0.13, "share_of_its_oxygens_on_Hf": 0.26}}, "Si_O_Si_bridges": 44, "oxygens_on_one_Si": 8, "O_O_bonds": 0}, "structure_from_the_learned_potentials": {"cell_angstrom": [10.5, 10.5, 31.0], "elements": "O Si O Si O O Si Si O Si O Si O O O O Si O O O O Si Si O O O Si O O O O O Si O O O O Si O O O O Si O O Si Si Si O O O Si O O Si O O O O O O Si Si O O O O O Si Si Si Si O O O O O Hf O Hf O Hf O O O O Hf O O O Hf O O O Hf Hf O O O O O Hf O O O Hf O O O O O Hf Hf Hf Hf Hf Hf O O Hf O O O O Hf Hf O Hf O O Hf O Hf O O O O Hf Hf Hf O O O O O Nb O Nb O Nb In In O In O O O O O O Nb O In O Nb In O O O O O O O O O O Nb O In O", "tags": "110001111000001110101000011001101010100010010100000011001001111111111100121211121111221212211211111221221222122112122122212212122222111122121211111111111111111111111111111111111111", "positions_angstrom": [[3.424, 7.902, 12.61], [6.825, 10.131, 11.746], [5.775, 4.204, 5.594], [0.482, 7.724, 6.237], [7.397, 4.171, 7.604], [3.009, 3.746, 10.011], [4.701, 8.141, 11.596], [1.949, 8.632, 12.357], [6.035, 1.033, 11.852], [7.151, 4.893, 6.157], [1.87, 5.605, 8.472], [2.647, 4.184, 8.483], [4.549, 8.046, 6.495], [10.038, 4.964, 7.468], [6.821, 2.486, 9.643], [8.169, 2.41, 11.796], [6.473, 6.479, 9.838], [0.224, 9.252, 5.693], [7.596, 7.648, 9.734], [6.677, 8.81, 7.608], [5.882, 8.956, 12.316], [1.114, 0.074, 6.145], [10.056, 5.0, 5.837], [2.691, 8.866, 8.398], [0.391, 0.531, 7.514], [3.291, 4.769, 12.442], [3.693, 3.53, 11.476], [0.072, 7.45, 7.813], [1.223, 1.496, 5.364], [10.046, 6.084, 9.914], [0.431, 1.831, 11.852], [8.544, 4.627, 5.333], [2.664, 9.428, 9.872], [0.797, 4.043, 5.357], [3.044, 2.144, 12.042], [3.434, 2.932, 5.648], [7.055, 10.054, 10.137], [5.918, 7.465, 7.126], [4.088, 4.281, 7.747], [10.306, 6.548, 5.355], [7.153, 4.338, 14.128], [8.363, 1.619, 7.698], [0.286, 5.98, 8.493], [9.678, 3.612, 10.154], [2.669, 10.062, 6.199], [6.589, 2.414, 11.225], [9.507, 0.617, 8.321], [7.537, 9.067, 8.954], [5.611, 6.534, 8.418], [2.092, 7.518, 6.185], [8.942, 9.605, 8.426], [4.738, 3.371, 6.551], [8.177, 10.119, 12.7], [9.66, 1.05, 9.867], [7.131, 2.637, 8.088], [1.788, 3.089, 7.61], [7.715, 0.608, 16.86], [5.706, 2.26, 7.321], [6.842, 6.506, 6.189], [5.344, 3.438, 11.524], [4.166, 9.152, 10.442], [9.6, 2.212, 10.969], [5.833, 7.575, 15.684], [7.455, 5.238, 10.289], [5.055, 6.661, 14.573], [1.984, 10.26, 12.654], [1.659, 8.503, 10.756], [2.208, 0.474, 10.158], [1.889, 1.078, 11.667], [9.062, 5.037, 10.645], [1.808, 2.898, 5.973], [3.081, 8.616, 6.833], [8.96, 0.278, 21.959], [1.999, 9.101, 25.663], [5.506, 5.542, 18.418], [5.499, 9.099, 25.659], [8.893, 8.123, 21.761], [0.246, 7.049, 21.616], [6.279, 2.594, 19.73], [3.75, 2.701, 25.225], [2.184, 5.546, 18.193], [3.939, 1.554, 21.559], [6.839, 3.295, 17.143], [2.032, 8.261, 21.926], [3.752, 4.171, 23.834], [7.251, 4.17, 23.843], [5.341, 4.317, 20.447], [2.008, 6.658, 25.608], [0.26, 8.421, 20.089], [0.249, 4.174, 23.847], [7.249, 2.697, 25.23], [9.734, 5.728, 15.177], [5.503, 0.329, 21.974], [8.999, 6.657, 25.615], [3.838, 7.235, 21.592], [10.481, 1.613, 21.508], [5.123, 1.03, 17.63], [7.559, 0.421, 19.755], [1.942, 5.573, 21.974], [2.003, 3.85, 25.655], [7.253, 1.445, 23.644], [7.359, 6.284, 18.232], [3.758, 6.699, 23.649], [0.242, 1.448, 23.649], [0.275, 5.737, 20.085], [5.502, 5.288, 24.131], [0.247, 9.419, 23.849], [7.252, 6.697, 23.652], [3.334, 8.206, 19.752], [3.748, 9.419, 23.842], [8.997, 3.848, 25.663], [9.218, 4.446, 20.151], [2.054, 4.706, 20.086], [3.751, 7.95, 25.236], [1.914, 9.577, 20.297], [0.249, 7.953, 25.243], [8.999, 5.289, 24.139], [1.96, 0.615, 21.908], [5.501, 1.405, 25.595], [7.25, 7.949, 25.239], [3.748, 1.444, 23.643], [8.804, 2.82, 21.427], [7.252, 9.417, 23.845], [5.501, 6.655, 25.609], [8.929, 9.406, 20.128], [0.248, 2.701, 25.233], [8.934, 2.63, 18.693], [5.5, 0.033, 24.126], [0.251, 6.7, 23.657], [8.997, 9.1, 25.667], [1.998, 0.036, 24.132], [5.497, 3.847, 25.656], [7.224, 6.919, 21.527], [5.608, 8.061, 21.58], [0.573, 3.163, 20.108], [9.095, 5.557, 21.973], [1.998, 1.409, 25.6], [8.998, 0.037, 24.133], [7.098, 1.569, 21.465], [2.002, 5.29, 24.133], [5.533, 2.882, 21.974], [8.996, 1.406, 25.606], [1.806, 9.904, 18.16], [5.538, 5.563, 22.044], [3.46, 3.249, 20.519], [7.189, 1.778, 18.17], [2.155, 5.828, 15.155], [8.495, 5.556, 13.903], [6.119, 1.239, 14.649], [0.171, 9.463, 16.921], [4.961, 10.381, 15.773], [9.485, 8.568, 13.371], [3.825, 5.749, 20.215], [0.591, 5.762, 16.794], [7.099, 6.789, 16.288], [7.287, 5.211, 20.186], [2.265, 2.378, 18.129], [0.301, 3.706, 16.87], [4.163, 3.931, 15.076], [6.329, 9.024, 15.074], [0.243, 2.351, 17.998], [9.326, 9.204, 18.041], [3.833, 6.839, 18.237], [3.042, 0.318, 16.081], [3.206, 0.823, 17.925], [7.836, 0.096, 14.876], [0.102, 0.454, 19.919], [0.828, 7.878, 13.178], [7.608, 7.783, 19.565], [3.501, 0.466, 19.844], [7.949, 7.253, 13.42], [9.647, 9.628, 15.144], [0.149, 0.996, 16.797], [4.727, 8.082, 16.791], [0.842, 7.811, 16.623], [5.344, 6.769, 10.994], [3.603, 5.442, 14.228], [9.085, 5.371, 18.232], [6.018, 3.166, 15.319], [9.311, 5.11, 12.236]]}, "structure_after_r2SCAN": {"cell_angstrom": [10.5, 10.5, 31.0], "elements": "O Si O Si O O Si Si O Si O Si O O O O Si O O O O Si Si O O O Si O O O O O Si O O O O Si O O O O Si O O Si Si Si O O O Si O O Si O O O O O O Si Si O O O O O Si Si Si Si O O O O O Hf O Hf O Hf O O O O Hf O O O Hf O O O Hf Hf O O O O O Hf O O O Hf O O O O O Hf Hf Hf Hf Hf Hf O O Hf O O O O Hf Hf O Hf O O Hf O Hf O O O O Hf Hf Hf O O O O O Nb O Nb O Nb In In O In O O O O O O Nb O In O Nb In O O O O O O O O O O Nb O In O", "tags": "110001111000001110101000011001101010100010010100000011001001111111111100121211121111221212211211111221221222122112122122212212122222111122121211111111111111111111111111111111111111", "positions_angstrom": [[3.356, 7.903, 12.596], [6.788, 10.107, 11.783], [5.775, 4.204, 5.594], [0.482, 7.724, 6.237], [7.397, 4.171, 7.604], [2.985, 3.744, 10.008], [4.647, 8.127, 11.603], [1.881, 8.63, 12.357], [5.994, 1.014, 11.841], [7.151, 4.893, 6.157], [1.87, 5.605, 8.472], [2.647, 4.184, 8.483], [4.549, 8.046, 6.495], [10.038, 4.964, 7.468], [6.81, 2.472, 9.635], [8.133, 2.39, 11.789], [6.455, 6.483, 9.843], [0.224, 9.252, 5.693], [7.59, 7.637, 9.716], [6.677, 8.81, 7.608], [5.837, 8.923, 12.321], [1.114, 0.074, 6.145], [10.056, 5.0, 5.837], [2.691, 8.866, 8.398], [0.391, 0.531, 7.514], [3.235, 4.741, 12.458], [3.659, 3.519, 11.48], [0.072, 7.45, 7.813], [1.223, 1.496, 5.364], [10.04, 6.067, 9.912], [0.403, 1.842, 11.846], [8.544, 4.627, 5.333], [2.633, 9.422, 9.877], [0.797, 4.043, 5.357], [3.016, 2.126, 12.035], [3.434, 2.932, 5.648], [7.071, 10.027, 10.172], [5.918, 7.465, 7.126], [4.088, 4.281, 7.747], [10.306, 6.548, 5.355], [6.871, 4.324, 14.069], [8.363, 1.619, 7.698], [0.286, 5.98, 8.493], [9.636, 3.604, 10.154], [2.669, 10.062, 6.199], [6.553, 2.392, 11.219], [9.507, 0.617, 8.321], [7.537, 9.067, 8.954], [5.611, 6.534, 8.418], [2.092, 7.518, 6.185], [8.942, 9.605, 8.426], [4.738, 3.371, 6.551], [8.067, 10.1, 12.814], [9.655, 1.046, 9.864], [7.131, 2.637, 8.088], [1.788, 3.089, 7.61], [7.202, 0.53, 17.036], [5.706, 2.26, 7.321], [6.842, 6.506, 6.189], [5.306, 3.421, 11.492], [4.133, 9.14, 10.44], [9.568, 2.206, 10.971], [5.401, 7.565, 15.865], [7.43, 5.234, 10.27], [4.692, 6.562, 14.778], [1.929, 10.259, 12.647], [1.614, 8.501, 10.748], [2.171, 0.467, 10.153], [1.852, 1.072, 11.663], [9.032, 5.035, 10.64], [1.808, 2.898, 5.973], [3.081, 8.616, 6.833], [8.462, 0.33, 22.128], [1.47, 9.195, 25.866], [5.001, 5.565, 18.578], [4.97, 9.193, 25.862], [8.361, 8.176, 21.958], [-0.277, 7.098, 21.814], [5.767, 2.63, 19.881], [3.221, 2.795, 25.428], [1.762, 5.571, 18.347], [3.411, 1.616, 21.759], [6.347, 3.23, 17.248], [1.535, 8.308, 22.136], [3.223, 4.265, 24.037], [6.723, 4.264, 24.046], [4.821, 4.357, 20.634], [1.479, 6.752, 25.81], [-0.248, 8.526, 20.346], [-0.28, 4.268, 24.049], [6.72, 2.791, 25.432], [9.452, 5.4, 15.236], [4.979, 0.408, 22.176], [8.47, 6.751, 25.817], [3.334, 7.245, 21.8], [9.96, 1.666, 21.705], [4.672, 0.937, 17.851], [7.027, 0.432, 19.946], [1.426, 5.623, 22.158], [1.474, 3.943, 25.858], [6.725, 1.538, 23.846], [6.842, 6.327, 18.454], [3.229, 6.793, 23.852], [-0.287, 1.542, 23.851], [-0.236, 5.809, 20.252], [4.973, 5.382, 24.334], [-0.282, 9.513, 24.052], [6.724, 6.791, 23.855], [2.839, 8.229, 19.958], [3.219, 9.513, 24.045], [8.469, 3.942, 25.866], [8.692, 4.501, 20.35], [1.527, 4.761, 20.256], [3.222, 8.044, 25.439], [1.44, 9.602, 20.533], [-0.28, 8.046, 25.446], [8.471, 5.383, 24.342], [1.428, 0.67, 22.108], [4.972, 1.499, 25.798], [6.721, 8.043, 25.442], [3.22, 1.538, 23.846], [8.272, 2.859, 21.61], [6.723, 9.51, 24.048], [4.972, 6.749, 25.812], [8.393, 9.425, 20.314], [-0.281, 2.795, 25.436], [8.393, 2.558, 18.881], [4.972, 0.127, 24.329], [-0.277, 6.794, 23.86], [8.469, 9.194, 25.87], [1.469, 0.13, 24.335], [4.968, 3.941, 25.859], [6.689, 6.979, 21.741], [5.079, 8.118, 21.788], [0.045, 3.224, 20.348], [8.589, 5.623, 22.166], [1.469, 1.503, 25.803], [8.469, 0.13, 24.336], [6.58, 1.619, 21.644], [1.474, 5.384, 24.336], [5.025, 2.944, 22.14], [8.467, 1.5, 25.809], [1.355, 9.819, 18.356], [4.974, 5.628, 22.245], [2.923, 3.292, 20.713], [6.641, 1.732, 18.332], [1.841, 5.612, 15.182], [8.305, 5.464, 13.886], [5.787, 1.145, 14.729], [-0.237, 9.395, 17.151], [4.561, 10.401, 15.942], [9.406, 8.6, 13.532], [3.31, 5.778, 20.392], [0.353, 5.641, 16.797], [6.681, 6.859, 16.517], [6.742, 5.274, 20.43], [1.779, 2.28, 18.352], [-0.155, 3.702, 17.314], [3.924, 3.767, 15.104], [5.854, 8.977, 15.16], [-0.29, 2.24, 18.314], [8.885, 9.13, 18.23], [3.372, 6.901, 18.431], [2.618, 0.299, 16.261], [2.732, 0.766, 18.12], [7.452, -0.078, 15.067], [-0.368, 0.585, 20.035], [0.741, 7.92, 13.195], [7.082, 7.844, 19.775], [3.016, 0.482, 20.06], [7.893, 7.235, 13.599], [9.315, 9.59, 15.319], [-0.36, 0.932, 17.038], [4.271, 8.095, 16.932], [0.336, 7.717, 16.694], [5.316, 6.769, 10.984], [3.356, 5.286, 14.318], [8.469, 5.309, 18.479], [5.842, 3.101, 15.317], [9.219, 5.11, 12.237]]}, "run_times": ["melt and quench of 2 cells with the learned potential PET-MAD, 64 runs (180 atoms): 2,372 to 5,645 s each on 4 vCPUs (AMD EPYC, Intel Xeon).", "r²SCAN relaxation, 128 runs (180 atoms): 135 to 1,018 s each on 16 vCPUs (AMD EPYC, Intel Xeon).", "HSE06 single point, 4 runs (180 atoms): 771 to 895 s each on 16 vCPUs (AMD EPYC)."]}